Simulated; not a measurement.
{"formula": "SnTaS4", "space_group": "C2/m", "property": "electric field gradients and quadrupole couplings", "method": {"name": "r²SCAN+rVV10", "program": "dft", "known_error": "In our tests on 74 crystals, 83 quadrupole couplings of various elements lay typically 10% from the measured ones, and within 25% four times in five, though small ones can be far off."}, "notes": ["The gradients are for atoms at rest. Vzz is the tensor's principal value of largest size. A coupling is the size of eQVzz/h, for the isotope's tabulated quadrupole moment Q (Stone, IAEA, INDC(NDS)-0833, 2021). A site's number counts its element's sites in the structure's order.", "Spin–orbit coupling is left out, which can move the gradients at and beside Sn and Ta. In our tests it moved some heavy elements' by next to nothing, and Bi's in Bi₂Se₃ by over half."], "caution": "Some of these results are doubtful; see the notes after them.", "values": {"sites": {"Sn": {"Vzz_1e21_V_per_m2": 4.84, "asymmetry": 0.23}, "Ta": {"Vzz_1e21_V_per_m2": -11.4, "asymmetry": 0.37, "isotope": "181Ta", "quadrupole_coupling_size_MHz": 874, "highest_NQR_line_MHz": 185}, "S1": {"Vzz_1e21_V_per_m2": 4.05, "asymmetry": 0.8, "Vzz_axis": "at 74° to its shortest bond (to Ta)", "isotope": "33S", "quadrupole_coupling_size_MHz": 6.8, "highest_NQR_line_MHz": 3.75}, "S2": {"Vzz_1e21_V_per_m2": -7.81, "asymmetry": 0.35, "Vzz_axis": "at 17° to its shortest bond (to Ta)", "isotope": "33S", "quadrupole_coupling_size_MHz": 13.1, "highest_NQR_line_MHz": 6.68}}}, "structure": {"cell": {"a": 13.162, "b": 3.541, "c": 6.467, "beta": 118.77}, "sites": [["Sn", "2a", 0, 0, 0], ["Ta", "2d", 0, 0.5, 0.5], ["S", "4i", 0.1228, 0, 0.7772], ["S", "4i", 0.3769, 0, 0.688]], "relaxed_in": "r²SCAN+rVV10", "starting_structure": "a calculated one from the Open Quantum Materials Database"}, "ground_state": {"method": "r²SCAN+rVV10", "program": "dft", "energy_above_hull_meV_per_atom": 57, "magnetic_order": "none"}, "notes_on_the_results": {"notes": ["By Löwdin's projections, S1's p orbital along the axis of Vzz holds 1.45 electrons, and the two across it 1.55 each on average; S2's p orbital along the axis of Vzz holds 1.65 electrons, and the two across it 1.45 each on average. These counts move charge from anions to cations, so they compare only between sites with like neighbours, and to about 0.03 electron. In our tests an imbalance of under 0.2 electron followed the gradient poorly.", "At Sn and Ta, a coarser mesh of k-points may change the gradient by up to a quarter, or by 0.04 × 10²¹ V/m² where it is small.", "Where the asymmetry is near 1, Vzz's sign and axis say little."]}, "run_times": {"this_property": ["r²SCAN+rVV10 single point with electric field gradients, 2 runs (6 atoms): 8 s (1,500 k-points) and 11 s (3,072 k-points) on 16 vCPUs (AMD EPYC).", "r²SCAN+rVV10 single point (6 atoms, 768 k-points): 17 s on 16 vCPUs (Intel Xeon).", "Together these used 9.6 vCPU-minutes."]}}